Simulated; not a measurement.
{"material": "amorphous SiO₂/largely crystalline HfO₂ with an oxide layer of 50% Al and 50% Ra", "family": "dipole layers between amorphous silica and largely crystalline hafnia", "design": {"dopant": "Ra", "codopant": "Al", "share": 50}, "added_cations_1e14_per_cm2": {"Al": 3.63, "Ra": 3.63}, "method": "Learned potentials made this structure. NEP89 quenched the two films, and PET-MAD relaxed them, and then, with every mass set to 25 u, melted the middle of the stack at 5000 K, held it at 3200 K for 4.5 ps, cooled it to 1400 K in 9 ps and then to 100 K, and relaxed it. r²SCAN at 500 eV (PAW, Γ point, dipole correction) then relaxed it for up to 12 steps, towards 0.12 eV/Å. Atoms tagged 0 stayed where the potentials put them, and those tagged 2 moved as one body. The undoped stacks' and crystalline oxides' values were calculated beforehand in the DFT code, with the same PAW files. A threshold shift is the vacuum step of a blank, which is the same stack with a layer of HfO₂, less this stack's.", "check_against_measurements": "This method missed its check: for six elements, differences between mean shifts were 0.32 V off, where 0.25 was allowed and predicting no change gives 0.44. That supports a large change's direction, and not its size. The other quantities are unchecked. Measured with Al alone, in other stacks: +40 mV for each 10¹⁴/cm² (Suarez-Segovia et al., IEEE Electron Device Letters), and +0.12 V for 0.56 nm of its oxide (Zheng et al., IEEE Transactions on Electron Devices, 2022). No measured shift was compared for Ra.", "limits": "There is no silicon channel, gate metal or fixed charge, and the layer was put at the interface by hand. The potentials have no explicit long-range electrostatics. PET-MAD's energies favour large dipoles more than r²SCAN's do, so it probably exaggerates differences between layers. The slab's free faces can set its gap. The melt's height is fixed by an assumed volume for each oxide, which the added thickness mostly repeats.", "note": "This is one small glass. Its step scatters from glass to glass by 0.6 to 1.2 V, depending on the layer, so only the mean of many is a prediction. A state's shares are as the DFT code divides it among the atoms, and another division would give other shares.", "zero_of_the_shifts": "The blank only adds HfO₂ to HfO₂, which should shift nothing, yet its vacuum step lies 0.26 ± 0.05 V from that of the stack with no layer, for an unknown cause. So the zero of these shifts is unsure by about that much, and those from the blank were mostly more negative than the measured ones.", "threshold_shift_of_all_cells_V": {"mean": -0.494, "standard_error": 0.077, "cells": 127, "mean_from_the_stack_with_no_layer": -0.227}, "r2SCAN": {"vacuum_step_hafnia_less_silica_eV": 1.214, "slab_gap_eV": 2.717, "highest_filled_state_shares": {"O": 0.96, "Si": 0.0, "Hf": 0.04, "Al": 0.0, "Ra": 0.0}, "lowest_empty_state_shares": {"O": 0.64, "Si": 0.31, "Hf": 0.02, "Al": 0.0, "Ra": 0.02}, "threshold_shift_V": -3.141, "largest_force_left_eV_per_angstrom": 0.08, "dopants": {"Al": {"effective_coordination_number": 3.94, "oxygen_bond_angstrom": 1.766, "share_of_its_oxygens_on_Si": 0.15, "share_of_its_oxygens_on_Hf": 0.62}, "Ra": {"effective_coordination_number": 5.07, "oxygen_bond_angstrom": 2.721, "share_of_its_oxygens_on_Si": 0.12, "share_of_its_oxygens_on_Hf": 0.76}}, "Si_O_Si_bridges": 45, "oxygens_on_one_Si": 5, "O_O_bonds": 0}, "structure_from_the_learned_potentials": {"cell_angstrom": [10.5, 10.5, 29.0], "elements": "O O O O Si O O Si Si Si O O Si O O O O Si Si O O O O O Si Si O Si O O O O O Si Si Si O Si Si Si Si O O O O O O Si O O O O O O O O O O Si Si Si O O Si O O Si O O O Si O O O O O Hf O O Hf O O O O Hf O O O O O O O Hf O Hf O Hf O O Hf O O Hf Hf Hf Hf O Hf Hf O O Hf O O Hf O O O O O O Hf Hf O Hf O O O O O Hf Hf Hf O O Hf O Hf O O Hf O O O Al O Al O O Ra Ra O Al Al O O Ra O O O Ra O", "tags": "101101000001100010010001011001010111111110001101100101011110111010010001211112222122122111112211122211121112211212122121211121121212222212211222111111111111111111", "positions_angstrom": [[2.793, 6.945, 9.997], [8.428, 9.501, 7.315], [1.382, 2.516, 9.381], [2.98, 4.959, 11.792], [6.46, 1.243, 5.838], [9.005, 8.28, 12.003], [7.334, 5.438, 5.556], [0.918, 10.482, 6.353], [5.293, 10.36, 8.083], [8.407, 6.592, 6.014], [3.147, 2.494, 5.922], [1.155, 6.359, 13.004], [7.66, 7.89, 11.175], [2.041, 4.934, 5.892], [6.105, 4.55, 7.805], [6.341, 0.931, 7.431], [4.998, 0.002, 9.676], [0.314, 2.493, 8.165], [7.405, 8.448, 8.01], [1.525, 10.358, 9.945], [0.814, 1.424, 7.075], [8.409, 8.034, 5.183], [5.873, 8.886, 7.622], [4.799, 5.288, 9.981], [0.693, 5.272, 6.759], [4.935, 8.527, 12.592], [4.835, 8.908, 14.136], [3.574, 0.929, 5.967], [9.287, 2.164, 8.558], [5.17, 2.613, 9.396], [3.861, 0.274, 7.442], [4.008, 9.647, 11.855], [2.281, 0.068, 5.455], [0.464, 9.451, 9.107], [3.8, 6.092, 10.953], [1.379, 5.1, 11.993], [9.138, 4.093, 11.55], [1.271, 6.622, 9.52], [9.096, 1.211, 9.867], [9.908, 2.954, 12.424], [4.291, 0.502, 11.072], [7.872, 6.982, 7.506], [10.147, 10.115, 5.404], [5.003, 0.852, 5.169], [6.482, 8.581, 12.076], [0.393, 7.975, 9.714], [0.218, 3.897, 7.424], [6.271, 2.283, 10.557], [2.932, 1.447, 11.211], [9.927, 5.966, 5.988], [1.153, 6.205, 7.987], [7.589, 6.26, 11.17], [7.592, 0.254, 5.178], [4.426, 7.054, 12.092], [3.555, 4.084, 7.932], [7.599, 1.334, 10.376], [6.773, 3.767, 10.776], [5.435, 1.5, 11.725], [1.502, 1.363, 10.495], [6.264, 4.364, 6.174], [7.651, 4.735, 11.69], [9.584, 10.233, 9.507], [0.721, 5.489, 10.547], [4.898, 4.13, 8.846], [10.316, 1.652, 11.131], [6.743, 2.852, 5.724], [3.355, 4.049, 6.307], [0.896, 3.646, 12.56], [0.94, 9.397, 7.557], [4.732, 4.597, 5.618], [8.635, 9.6, 5.706], [7.531, 8.425, 9.644], [4.667, 9.394, 22.016], [6.045, 0.676, 19.868], [9.206, 6.106, 14.26], [5.811, 2.378, 17.986], [7.232, 2.428, 19.653], [7.436, 0.648, 23.776], [2.138, 9.393, 21.81], [0.896, 2.395, 23.398], [7.435, 7.651, 23.788], [7.451, 4.396, 15.934], [7.435, 4.144, 23.782], [4.992, 4.149, 23.824], [4.632, 0.633, 18.372], [4.992, 7.643, 23.827], [4.671, 2.397, 22.011], [8.589, 7.639, 20.2], [3.294, 0.624, 20.152], [8.481, 4.151, 20.15], [3.31, 4.132, 20.168], [8.54, 9.271, 18.162], [6.141, 2.395, 23.405], [9.914, 9.394, 22.019], [4.53, 4.045, 18.417], [3.361, 5.862, 18.264], [7.154, 9.378, 19.762], [4.994, 0.647, 23.827], [7.387, 5.904, 21.827], [6.139, 9.394, 23.408], [0.775, 6.281, 17.823], [3.318, 9.439, 18.229], [9.67, 0.488, 18.314], [0.89, 5.895, 23.401], [2.012, 2.435, 19.754], [1.952, 9.412, 19.659], [2.218, 9.342, 15.401], [3.553, 7.645, 22.296], [6.135, 5.896, 23.408], [0.887, 4.037, 19.366], [8.511, 2.109, 18.081], [8.8, 7.647, 22.309], [3.25, 2.387, 18.174], [7.385, 9.396, 21.823], [7.294, 5.853, 19.676], [4.67, 5.897, 22.008], [10.248, 4.149, 23.829], [8.565, 0.565, 20.168], [2.189, 7.648, 23.774], [6.014, 4.148, 19.78], [9.916, 5.899, 22.015], [1.869, 5.856, 19.624], [4.593, 7.684, 18.538], [0.811, 0.787, 19.447], [3.556, 4.146, 22.293], [4.769, 0.3, 16.255], [8.527, 6.19, 18.049], [2.142, 2.398, 21.81], [3.272, 7.69, 20.13], [2.189, 4.142, 23.767], [10.117, 7.572, 13.473], [3.558, 0.645, 22.293], [8.804, 4.147, 22.308], [10.249, 0.647, 23.827], [9.918, 2.399, 22.015], [0.894, 9.393, 23.4], [0.781, 7.654, 20.009], [8.806, 0.646, 22.305], [2.189, 0.643, 23.764], [5.896, 5.984, 18.026], [9.882, 7.603, 18.568], [2.14, 5.902, 21.814], [10.247, 7.643, 23.831], [7.391, 2.401, 21.821], [0.682, 9.7, 16.104], [9.167, 2.347, 13.628], [3.921, 9.36, 15.674], [5.861, 9.349, 18.168], [7.053, 4.561, 13.156], [2.612, 6.211, 15.649], [9.883, 4.067, 17.13], [6.069, 7.592, 19.968], [6.039, 5.463, 16.379], [7.662, 5.416, 14.513], [4.388, 7.81, 16.47], [10.125, 8.67, 15.065], [7.193, 8.821, 15.802], [6.47, 6.556, 15.078], [10.284, 0.677, 16.421], [0.602, 9.187, 17.879], [6.333, 2.21, 15.191], [4.651, 4.398, 16.296]]}, "structure_after_r2SCAN": {"cell_angstrom": [10.5, 10.5, 29.0], "elements": "O O O O Si O O Si Si Si O O Si O O O O Si Si O O O O O Si Si O Si O O O O O Si Si Si O Si Si Si Si O O O O O O Si O O O O O O O O O O Si Si Si O O Si O O Si O O O Si O O O O O Hf O O Hf O O O O Hf O O O O O O O Hf O Hf O Hf O O Hf O O Hf Hf Hf Hf O Hf Hf O O Hf O O Hf O O O O O O Hf Hf O Hf O O O O O Hf Hf Hf O O Hf O Hf O O Hf O O O Al O Al O O Ra Ra O Al Al O O Ra O O O Ra O", "tags": "101101000001100010010001011001010111111110001101100101011110111010010001211112222122122111112211122211121112211212122121211121121212222212211222111111111111111111", "positions_angstrom": [[2.786, 6.938, 9.962], [8.428, 9.501, 7.315], [1.404, 2.478, 9.361], [3.024, 4.868, 11.639], [6.46, 1.243, 5.838], [9.091, 8.162, 11.987], [7.334, 5.438, 5.556], [0.918, 10.482, 6.353], [5.293, 10.36, 8.083], [8.407, 6.592, 6.014], [3.147, 2.494, 5.922], [1.303, 6.275, 12.978], [7.734, 7.824, 11.166], [2.041, 4.934, 5.892], [6.105, 4.55, 7.805], [6.341, 0.931, 7.431], [4.992, -0.018, 9.672], [0.314, 2.493, 8.165], [7.405, 8.448, 8.01], [1.544, 10.323, 9.93], [0.814, 1.424, 7.075], [8.409, 8.034, 5.183], [5.873, 8.886, 7.622], [4.839, 5.334, 9.906], [0.693, 5.272, 6.759], [5.011, 8.433, 12.605], [4.915, 8.638, 14.159], [3.574, 0.929, 5.967], [9.287, 2.164, 8.558], [5.143, 2.604, 9.374], [3.861, 0.274, 7.442], [4.118, 9.645, 11.936], [2.281, 0.068, 5.455], [0.463, 9.438, 9.111], [3.816, 6.077, 10.896], [1.444, 5.043, 11.944], [9.149, 3.973, 11.474], [1.261, 6.611, 9.527], [9.109, 1.2, 9.868], [9.951, 2.916, 12.41], [4.326, 0.474, 11.1], [7.872, 6.982, 7.506], [10.147, 10.115, 5.404], [5.003, 0.852, 5.169], [6.54, 8.51, 12.036], [0.374, 7.957, 9.688], [0.218, 3.897, 7.424], [6.281, 2.283, 10.519], [2.935, 1.385, 11.224], [9.927, 5.966, 5.988], [1.153, 6.205, 7.987], [7.652, 6.198, 11.073], [7.592, 0.254, 5.178], [4.462, 7.023, 11.998], [3.555, 4.084, 7.932], [7.597, 1.307, 10.34], [6.813, 3.767, 10.633], [5.45, 1.517, 11.697], [1.515, 1.329, 10.486], [6.264, 4.364, 6.174], [7.682, 4.684, 11.63], [9.59, 10.229, 9.474], [0.717, 5.465, 10.531], [4.898, 4.13, 8.846], [10.347, 1.596, 11.096], [6.743, 2.852, 5.724], [3.355, 4.049, 6.307], [0.951, 3.583, 12.471], [0.94, 9.397, 7.557], [4.732, 4.597, 5.618], [8.635, 9.6, 5.706], [7.575, 8.408, 9.632], [4.827, 8.88, 22.004], [6.212, 0.192, 19.861], [9.315, 5.756, 14.022], [5.932, 1.906, 17.965], [7.382, 1.938, 19.642], [7.596, 0.134, 23.764], [2.298, 8.878, 21.798], [1.056, 1.88, 23.386], [7.595, 7.136, 23.775], [7.52, 4.018, 15.824], [7.595, 3.629, 23.77], [5.152, 3.634, 23.812], [4.761, 0.16, 18.396], [5.152, 7.128, 23.815], [4.831, 1.882, 21.999], [8.739, 7.143, 20.19], [3.465, 0.114, 20.13], [8.626, 3.635, 20.128], [3.465, 3.62, 20.148], [8.681, 8.805, 18.144], [6.301, 1.881, 23.392], [10.074, 8.88, 22.007], [4.689, 3.586, 18.408], [3.477, 5.376, 18.269], [7.31, 8.883, 19.753], [5.154, 0.133, 23.815], [7.547, 5.389, 21.815], [6.299, 8.88, 23.396], [0.88, 5.76, 17.82], [3.431, 8.941, 18.185], [9.839, 0.004, 18.353], [1.05, 5.381, 23.388], [2.164, 1.933, 19.74], [2.099, 8.888, 19.655], [2.306, 8.782, 15.4], [3.712, 7.13, 22.284], [6.295, 5.381, 23.396], [1.036, 3.504, 19.322], [8.63, 1.569, 18.074], [8.96, 7.132, 22.297], [3.395, 1.905, 18.148], [7.545, 8.882, 21.811], [7.443, 5.346, 19.671], [4.83, 5.382, 21.996], [10.408, 3.634, 23.817], [8.735, 0.05, 20.17], [2.349, 7.134, 23.762], [6.154, 3.651, 19.783], [10.076, 5.384, 22.003], [1.977, 5.323, 19.603], [4.74, 7.188, 18.538], [0.974, 0.261, 19.501], [3.716, 3.632, 22.28], [4.825, -0.166, 16.292], [8.644, 5.686, 18.058], [2.302, 1.883, 21.798], [3.429, 7.21, 20.118], [2.349, 3.627, 23.755], [10.172, 7.351, 13.474], [3.717, 0.131, 22.281], [8.963, 3.633, 22.295], [10.409, 0.132, 23.815], [10.078, 1.884, 22.003], [1.054, 8.878, 23.388], [0.92, 7.135, 19.991], [8.966, 0.132, 22.292], [2.349, 0.128, 23.752], [6.011, 5.462, 18.048], [9.999, 7.09, 18.554], [2.299, 5.387, 21.802], [10.406, 7.129, 23.819], [7.551, 1.886, 21.809], [0.825, 9.268, 16.143], [9.279, 2.251, 13.615], [3.998, 8.865, 15.764], [5.983, 8.868, 18.19], [7.04, 4.464, 13.058], [2.625, 5.764, 15.77], [9.936, 3.531, 17.038], [6.221, 7.095, 19.956], [6.168, 5.143, 16.349], [7.778, 5.114, 14.489], [4.536, 7.308, 16.46], [10.139, 8.362, 15.099], [7.247, 8.705, 15.828], [6.732, 6.317, 15.166], [10.612, 0.323, 16.512], [0.724, 8.681, 17.87], [6.023, 1.959, 15.186], [4.778, 4.036, 16.246]]}, "run_times": ["melt and quench of 2 cells with the learned potential PET-MAD, 64 runs (162 atoms): 1,942 to 4,843 s each on 4 vCPUs (AMD EPYC, Intel Xeon).", "r²SCAN relaxation, 128 runs (162 atoms): 213 to 3,487 s each on 16 vCPUs (AMD EPYC, Intel Xeon).", "HSE06 single point, 4 runs (162 atoms): 489 to 642 s each on 16 vCPUs (AMD EPYC)."]}